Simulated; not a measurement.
{"formula": "YCrSi2", "space_group": "Cmcm", "property": "Bader charges", "method": {"name": "r²SCAN, with Bader's analysis of the density", "program": "our DFT code", "known_error": "In our tests on over 100 crystals, our DFT code's and VASP's mean charges of an element differed by 0.01 e in the median, and by about 0.3 e at most, in perchlorates, where our DFT code's match a calculation with all the electrons."}, "notes": ["Sites are numbered by element in the order of the structure's list, and are given only where an element's atoms differ by 0.05 e or more.", "A Bader charge is not an oxidation state: in a salt it's usually smaller, and in an alloy it also counts how the atoms share the space.", "Our own script averages the atoms' charges, and gives any maximum of the density on a bond between two like atoms of a non-metal or metalloid to those atoms.", "Electrons between the atoms, as in an electride, count as an atom's unless the density has a maximum there.", "The remaining notes are on the crystal's structure and ground state.", "r²SCAN puts the magnetic metals Cr, Fe and Co too low in energy beside many of their compounds, so one that has been made can seem unstable, most of all where that element is among its competing phases.", "r²SCAN can give a metal moments that are too large, or that the real one lacks, and can choose the wrong order."], "caution": "The crystal's structure or ground state is in some doubt; see the notes after the results.", "structure": {"cell": {"a": 4.013, "b": 17.446, "c": 4.049}, "sites": [["Y", "4c", 0, 0.0984, 0.25], ["Cr", "4c", 0, 0.7491, 0.25], ["Si", "4c", 0, 0.3322, 0.25], ["Si", "4c", 0, 0.4673, 0.25]], "relaxed_in": "r²SCAN", "starting_structure": "a guess, made by putting other elements into a known structure and scaling its cell"}, "values": {"mean_charges_e": {"Y": 1.64, "Cr": 0.43, "Si": -1.03}, "charges_of_unlike_sites_e": {"Si1": -1.11, "Si2": -0.96}, "mean_basin_volumes_Å3": {"Y": 15.4, "Cr": 13.6, "Si": 20.9}}, "ground_state": {"method": "r²SCAN", "program": "our DFT code", "energy_above_hull_meV_per_atom": 27, "magnetic_order": "antiferromagnetic"}, "notes_on_the_results": {"notes": ["The remaining notes are on the crystal's structure and ground state.", "The crystal's relaxation moved far from the starting structure."]}, "run_times": {"this_property": ["Our DFT code, r²SCAN single point with Bader charges (16 atoms, 288 k-points, spin-polarised): 34 s on 16 vCPUs (AMD EPYC)."]}}